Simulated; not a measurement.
{"formula": "Mn5Ge3", "space_group": "C2/c", "property": "a calculation that gave no result", "of": {"calculation": "magnetocrystalline anisotropy", "settings": {"functional": "r2SCAN", "self-consistent": false}}, "method": {"name": "magnetocrystalline anisotropy, for the crystal as relaxed in r²SCAN", "program": "dft"}, "notes": ["The remaining notes are on the crystal's structure and ground state.", "r²SCAN can give a metal moments that are too large, or that the real one lacks, and can choose the wrong order.", "r²SCAN's large moments on Mn made several metals' volumes over 5% too large in our tests."], "structure": {"cell": {"a": 11.656, "b": 7.488, "c": 6.652, "beta": 124.32}, "sites": [["Mn", "4c", 0.25, 0.25, 0], ["Mn", "8f", 0.0853, 0.1913, 0.1628], ["Mn", "8f", 0.1284, 0.4273, 0.5332], ["Ge", "4e", 0, 0.6779, 0.25], ["Ge", "8f", 0.1827, 0.086, 0.5901]], "relaxed_in": "r²SCAN", "starting_structure": "a guess, made by putting other elements into another crystal's structure, and relaxing or resizing it with learned potentials"}, "ground_state": {"method": "r²SCAN", "program": "dft", "energy_above_hull_meV_per_atom": 63, "magnetic_order": "ferromagnetic"}, "notes_on_the_results": {"notes": ["The anisotropy is not settled, since the spins' response to spin–orbit coupling comes out unstable. An unstable response may be the method's fault, or the calculated collinear order may be no minimum.", "The remaining notes are on the crystal's structure and ground state.", "The crystal lies 63 meV per atom above another structure of this formula, one from the Materials Project in space group P6_3/mcm."]}, "run_times": {"this_calculation": ["r²SCAN single point with force-theorem magnetic anisotropy, stopped by an error, 3 runs (16 atoms, 192 k-points, spin-polarised): 1.7 to 3.6 min each on 16 vCPUs (AMD EPYC), summing to 7.2 min."]}}